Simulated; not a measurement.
{"series": "Core levels after adsorption of fluorinating gases on amorphous Al₂O₃ with 7.2 OH per nm²", "what_changes": "the gas", "about": "These values are gathered from the members' own records, and the series may have further members that aren't given here. A pair of members is compared in the methods that have both. The methods disagree on it if two put it in opposite orders, each by more than any stated margin, and it's otherwise too close to tell if one is within that margin. Signs are counted likewise. A percentage is null where the mean size is within the margin. Agreement between methods doesn't show that they're right.", "quantities": [{"quantity": "F 1s binding energy from the clean face's vacuum level, in eV", "methods_and_checks": ["Plane-wave PAW DFT in VASP 6.6.1, as the difference of total energies with and without a core hole, corrected on a surface for the hole's periodic images. Each functional takes the same structure, which r²SCAN+rVV10 in our DFT code relaxed, mostly from a learned potential's proposal. Each element's binding energies are tied to one measured line, so the functionals' agreement on their size shows little, and it's their changes between members that test them. The runs have a frozen core, and on our test molecules r²SCAN's 2p shifts of Al, Si, P and S were on average 6 to 7% larger than all-electron PySCF's, by up to 0.6 eV, and some metals' were off by as large a share or more. A small shift whose initial- and final-state parts nearly cancel can be off by a larger one. A member with unlike atoms of an element gives the sort that its note names. Unless the quantity names an element, that atom can be of another element from one member to the next, as the one that binds comes first. Outside metals each face has its own zero, its vacuum level, so a change of binding energy between faces includes that of their potentials, and spectra wouldn't show it as it stands. Members can differ in their site and coverage, and their own records have the known errors."], "members": [{"member": "HF", "note": "1s of F in HF (which has no bond to the surface), bonded to H; its sort is unchecked against measurements", "r²SCAN": 690.38, "HSE06": 690.31, "PBEsol": 690.38}, {"member": "SF4", "note": "1s of F in SF4, bonded to Al of the surface; its own record has a doubt; its sort is unchecked against measurements", "r²SCAN": 690.64, "HSE06": 690.6, "PBEsol": 690.6}, {"member": "ClF3", "note": "1s of F in ClF3, bonded to Cl, and to Al of the surface; its sort is unchecked against measurements", "r²SCAN": 689.8, "HSE06": 689.65, "PBEsol": 689.8}, {"member": "XeF2", "note": "1s of F in XeF2, bonded to Xe, and to Al of the surface; its own record has a doubt; its sort is unchecked against measurements. Its energy was slow to settle, probably as electrons drifted into a level that the hole pulls down, so every functional's value may include some or all of that transfer. Its values, but for PBEsol's, are from a second start, which stops sooner, with less transfer of electrons, and where a transfer is real the first may be the better.", "HSE06": 691.08, "PBEsol": 690.93}]}, {"quantity": "shift of the named atom's line from the free molecule's, in eV", "methods_and_checks": ["Plane-wave PAW DFT in VASP 6.6.1, as the difference of total energies with and without a core hole, corrected on a surface for the hole's periodic images. Each functional takes the same structure, which r²SCAN+rVV10 in our DFT code relaxed, mostly from a learned potential's proposal. Each element's binding energies are tied to one measured line, so the functionals' agreement on their size shows little, and it's their changes between members that test them. The runs have a frozen core, and on our test molecules r²SCAN's 2p shifts of Al, Si, P and S were on average 6 to 7% larger than all-electron PySCF's, by up to 0.6 eV, and some metals' were off by as large a share or more. A small shift whose initial- and final-state parts nearly cancel can be off by a larger one. A member with unlike atoms of an element gives the sort that its note names. Unless the quantity names an element, that atom can be of another element from one member to the next, as the one that binds comes first. Outside metals each face has its own zero, its vacuum level, so a change of binding energy between faces includes that of their potentials, and spectra wouldn't show it as it stands. Members can differ in their site and coverage, and their own records have the known errors."], "members": [{"member": "HF", "note": "1s of F in HF (which has no bond to the surface), bonded to H; counted from free HF's F bonded to H; its sort is unchecked against measurements", "r²SCAN": -3.92, "HSE06": -4.0, "PBEsol": -3.93}, {"member": "SF4", "note": "1s of F in SF4, bonded to Al of the surface; counted from free SF4's F bonded to S (the one at 692.80 eV in r²SCAN, 1.66 Å from its heavy neighbour); its own record has a doubt; its sort is unchecked against measurements", "r²SCAN": -2.16, "HSE06": -2.15, "PBEsol": -2.22}, {"member": "ClF3", "note": "1s of F in ClF3, bonded to Cl, and to Al of the surface; counted from free ClF3's F bonded to Cl (the one at 692.36 eV in r²SCAN, 1.71 Å from its heavy neighbour); its sort is unchecked against measurements", "r²SCAN": -2.55, "HSE06": -2.58, "PBEsol": -2.64}, {"member": "XeF2", "note": "1s of F in XeF2, bonded to Xe, and to Al of the surface; counted from free XeF2's F bonded to Xe; its own record has a doubt; its sort is unchecked against measurements. Its energy was slow to settle, probably as electrons drifted into a level that the hole pulls down, so every functional's value may include some or all of that transfer. Its values, but for PBEsol's, are from a second start, which stops sooner, with less transfer of electrons, and where a transfer is real the first may be the better.", "HSE06": -0.14, "PBEsol": -0.53}]}, {"quantity": "shift from the substrate's own line, of a surface atom that the species has changed, in eV", "methods_and_checks": ["Plane-wave PAW DFT in VASP 6.6.1, as the difference of total energies with and without a core hole, corrected on a surface for the hole's periodic images. Each functional takes the same structure, which r²SCAN+rVV10 in our DFT code relaxed, mostly from a learned potential's proposal. Each element's binding energies are tied to one measured line, so the functionals' agreement on their size shows little, and it's their changes between members that test them. The runs have a frozen core, and on our test molecules r²SCAN's 2p shifts of Al, Si, P and S were on average 6 to 7% larger than all-electron PySCF's, by up to 0.6 eV, and some metals' were off by as large a share or more. A small shift whose initial- and final-state parts nearly cancel can be off by a larger one. A member with unlike atoms of an element gives the sort that its note names. Unless the quantity names an element, that atom can be of another element from one member to the next, as the one that binds comes first. Outside metals each face has its own zero, its vacuum level, so a change of binding energy between faces includes that of their potentials, and spectra wouldn't show it as it stands. Members can differ in their site and coverage, and their own records have the known errors."], "members": [{"member": "SF4", "note": "2p3/2 of surface Al bonded to 5 O, and to F of the species; its own record has a doubt; its sort is unchecked against measurements", "r²SCAN": 0.84, "HSE06": 0.87, "PBEsol": 0.8}, {"member": "ClF3", "note": "2p3/2 of surface Al bonded to 5 O, and to F of the species; its sort is unchecked against measurements", "r²SCAN": 0.1, "HSE06": 0.09, "PBEsol": 0.09}, {"member": "XeF2", "note": "2p3/2 of surface Al bonded to 5 O, and to F of the species; its sort is unchecked against measurements", "r²SCAN": 0.88, "HSE06": 0.9, "PBEsol": 0.84}], "agreement": {"margin": 0.1, "all methods": {"on_each_member's_sign": {"agree": 2, "disagree": 0, "too_close_to_tell": 1}, "on_each_pair's_order": {"agree": 2, "disagree": 0, "too_close_to_tell": 1}}, "HSE06 against r²SCAN": {"on_each_member's_sign": {"agree": 2, "disagree": 0, "too_close_to_tell": 1}, "on_each_pair's_order": {"agree": 2, "disagree": 0, "too_close_to_tell": 1}, "mean_difference": 0.0133, "mean_absolute_difference_as_percent_of_the_mean_size": 3.3, "mean_absolute_difference_in_changes_between_members_as_percent_of_their_mean_size": 5.1}, "PBEsol against r²SCAN": {"on_each_member's_sign": {"agree": 2, "disagree": 0, "too_close_to_tell": 1}, "on_each_pair's_order": {"agree": 2, "disagree": 0, "too_close_to_tell": 1}, "mean_difference": -0.03, "mean_absolute_difference_as_percent_of_the_mean_size": 4.9, "mean_absolute_difference_in_changes_between_members_as_percent_of_their_mean_size": 3.8}}}]}